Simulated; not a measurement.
{"material": "AlN with Mg on 16.7% of the cation sites and Ta on 8.33% of the cation sites, as a (0001) film at +3% biaxial strain", "wanted": "its permittivity, stiffness and piezoelectric constants", "series": ["AlN with 8 Mg on cation sites and 4 Ta on cation sites, in a cell of 48 formula units, as a film: the strain changes", "AlN with 2n Mg on cation sites and n Ta on cation sites, in a cell of 48 formula units, as a film at +3% strain: the number n changes"], "method": "Plane-wave PAW DFT in our DFT code, at 0 K, in a neutral periodic cell of 48 formula units, Al36Mg8Ta4N48, with a smooth cutoff centred at 570 eV (510 in HSE06). Structures were searched with the learned potential PET-MAD, and relaxed on the forces of r²SCAN+rVV10. The cations are in one fixed quasi-random arrangement. The film is a bulk cell with no surfaces, whose plane is held at this strain from the same composition's stress-free wurtzite phase (positive is tensile). Its height is free. Values in r²SCAN, PBEsol and LDA are each relaxed again in that functional, on its own lattice. Gaps are between the last filled and the first empty level on four k-points that include Γ, after a search for lower electronic states, and HSE06's are on the r²SCAN+rVV10 structures. Optical permittivities and Born charges are by perturbation theory, on k-points that our DFT code refines. The ions' harmonic response, the stiffness and the Berry phases are by finite differences on the k-point (¼, ¼, ¼).", "definitions": "Permittivities are relative and at fixed strain, stiffnesses are at fixed field, and piezoelectric constants are the proper ones. All are those of one domain, with no part from moving walls, hopping defects or a change of phase. Axis 3 is c, from a cation to the anion that it bonds along c, and the tensors are averaged about it. d33f = e33/C33 and e31f = e31 − e33·C13/C33 are a clamped film's, kt² = e33²/(e33² + ε₀·ε33·C33), and the sound speed is the longitudinal one at open circuit. Stiffnesses are the slopes of the stress in the strained state, and C13 is that of σ3. The effective polar frequency is that at which one vibration with all the Born charges' strength would give the ions' part of the permittivity. The shifts are means along axis 3, for a field or a strain along it, and linearity is tested only there. Coordinations are Hoppe's effective ones.", "known_errors": ["Mean errors of r²SCAN+rVV10 against measurements at room temperature, with marks that were set beforehand: undoped wurtzites' stiffness, 5% on 15 values (mark 10%); undoped wurtzites' piezoelectric constants, 17% on 6 values (mark 20%); undoped wurtzites' static permittivity, 8% on 5 values (mark 15%); AlScN's stiffness, 5% on 14 values (mark 10%) and 8% on 6 changes with doping (mark 50%); AlScN's piezoelectric constants e, 10% on 11 values (mark 20%) and 22% on 2 changes with doping (mark 50%); AlScN's piezoelectric constants d, 13% on 7 values (mark 30%); d33 in wurtzite alloys other than AlScN, 57% on 4 values (mark 30%), which misses; their gain in d33, 37% on 6 changes with doping (mark 50%); AlN alloys' coupling, 36% on 7 values (mark 30%) and 65% on 2 changes with doping (mark 50%), which misses; AlN alloys' sound speed, 6% on 5 values (mark 7%) and 20% on 3 changes with doping (mark 50%); AlN alloys' static permittivity, 19% on 8 values (mark 20%); wurtzites' optical permittivity, 12% on 11 values (mark 10%) and 37% on 5 changes with doping (mark 50%), which misses.", "For AlN and its alloys alone, the sizes were off by these amounts: static permittivity −35 to +15% (9 values); constants e −13 to +24% (14 values); constants d −22 to +28% (9 values); coupling −4 to +94% (7 values); stiffness −16 to +14% (19 values); optical permittivity −6 to −3% (3 values).", "Most alloys' measured values are films' or resonators', and laboratories differ by up to about half, so that error may not all be the method's. Strained films, GaN's piezoelectric constants and hosts other than AlN, GaN and ZnO weren't checked against measurements.", "Against denser k-meshes, in three alloys, the semilocal permittivities, stiffnesses and e33 moved by 0.2% at most, and the shears' e by under 2%.", "In 8 polar cells VASP, along our DFT code's patterns of shifts, differed on average by 12.6% in the ions' part of ε33, 1.2% in e33 and 0.3% in C33.", "In 12 nitride alloys, the standard deviation between two or three quasi-random arrangements was 0 to 8% in e33, 1 to 12% in d33f and 0 to 5% in ε33."], "phases": {"wurtzite": {"static_permittivity_33": {"r²SCAN+rVV10": 11.61, "r²SCAN": 11.54, "PBEsol": 12.73, "LDA": 12.55}, "static_permittivity_11": {"r²SCAN+rVV10": 9.04, "r²SCAN": 9.1, "PBEsol": 9.63, "LDA": 9.38}, "optical_permittivity_33": {"r²SCAN+rVV10": 4.9, "r²SCAN": 4.87, "PBEsol": 5.41, "LDA": 5.32}, "optical_permittivity_11": {"r²SCAN+rVV10": 4.64, "r²SCAN": 4.62, "PBEsol": 5.06, "LDA": 4.98}, "e33_C_per_m2": {"r²SCAN+rVV10": 2.72, "r²SCAN": 2.62, "PBEsol": 2.91, "LDA": 3.06}, "e31_C_per_m2": {"r²SCAN+rVV10": -0.43, "r²SCAN": -0.39, "PBEsol": -0.48, "LDA": -0.52}, "e15_C_per_m2": {"r²SCAN+rVV10": -0.09, "r²SCAN": -0.07, "PBEsol": -0.11, "LDA": -0.13}, "d33f_pm_per_V": {"r²SCAN+rVV10": 14.1, "r²SCAN": 13.31, "PBEsol": 17.3, "LDA": 17.87}, "e31f_C_per_m2": {"r²SCAN+rVV10": -1.99, "r²SCAN": -1.83, "PBEsol": -2.38, "LDA": -2.62}, "thickness_coupling_kt2_percent": {"r²SCAN+rVV10": 27.2, "r²SCAN": 25.5, "PBEsol": 30.8, "LDA": 33.0}, "C33_GPa": {"r²SCAN+rVV10": 193, "r²SCAN": 197, "PBEsol": 168, "LDA": 171}, "C11_GPa": {"r²SCAN+rVV10": 298, "r²SCAN": 296, "PBEsol": 279, "LDA": 295}, "C12_GPa": {"r²SCAN+rVV10": 102, "r²SCAN": 98, "PBEsol": 102, "LDA": 110}, "C13_GPa": {"r²SCAN+rVV10": 111, "r²SCAN": 108, "PBEsol": 110, "LDA": 118}, "C44_GPa": {"r²SCAN+rVV10": 118, "r²SCAN": 117, "PBEsol": 109, "LDA": 114}, "sound_speed_along_c_km_per_s": {"r²SCAN+rVV10": 8.25, "r²SCAN": 8.25, "PBEsol": 7.91, "LDA": 7.99}, "gap_eV": {"r²SCAN+rVV10": 2.46, "r²SCAN": 2.49, "PBEsol": 2.08, "LDA": 2.02, "HSE06": 3.29}, "lattice_constants_A": {"r²SCAN+rVV10": [3.275, 4.886], "r²SCAN": [3.279, 4.9], "PBEsol": [3.284, 4.878], "LDA": [3.258, 4.83]}, "what_explains_them_in_r²SCAN+rVV10": {"c_over_a": 1.492, "mean_u": 0.3968, "least_and_most_buckling_of_a_column_A": [0.29, 0.6], "volume_per_cation_site_A3": 22.7, "density_g_per_cm3": 3.905, "by_element": {"Al": {"coordination": 3.9, "bond_A": 1.917, "bader_charge_e": 2.49, "born_charge_11_33_e": [2.61, 2.78], "shift_against_N_pm_per_MV_per_cm": 0.28, "shift_against_N_pm_per_percent_of_strain": 1.31}, "Mg": {"coordination": 4.0, "bond_A": 2.082, "bader_charge_e": 1.7, "born_charge_11_33_e": [1.82, 2.07], "shift_against_N_pm_per_MV_per_cm": 0.35, "shift_against_N_pm_per_percent_of_strain": 1.9}, "Ta": {"coordination": 3.9, "bond_A": 1.96, "bader_charge_e": 2.52, "born_charge_11_33_e": [3.62, 4.51], "shift_against_N_pm_per_MV_per_cm": 0.35, "shift_against_N_pm_per_percent_of_strain": 2.07}, "N": {"coordination": 3.8, "bond_A": 1.941, "bader_charge_e": -2.36, "born_charge_11_33_e": [-2.56, -2.81]}}, "mean_stress_in_the_plane_GPa": 10.0, "effective_polar_frequency_11_33_per_cm": [590, 521], "ions'_part_of_the_permittivity_33": {"linear": 6.71, "between fields of ±1 MV/cm": 6.72}, "with_the_ions_clamped": {"e33_C_per_m2": -0.27, "C33_GPa": 375}, "ions'_part_of_e33_C_per_m2": {"linear": 3.0, "between strains of ±0.5%": 3.0}}}}, "changes": {"from": "AlN with Mg on 16.7% of the cation sites and Ta on 8.33% of the cation sites, as a (0001) film at 0% biaxial strain", "the wurtzite phase's static permittivity along c": {"r²SCAN+rVV10": 1.28, "r²SCAN": 1.2, "PBEsol": 1.59, "LDA": 1.65, "methods_agree_on_the_sign": "yes"}, "the wurtzite phase's e33, in C/m²": {"r²SCAN+rVV10": 0.91, "r²SCAN": 0.87, "PBEsol": 1.01, "LDA": 1.06, "methods_agree_on_the_sign": "yes"}, "the wurtzite phase's d33 with its plane clamped, in pm/V": {"r²SCAN+rVV10": 7.72, "r²SCAN": 7.18, "PBEsol": 9.99, "LDA": 10.45, "methods_agree_on_the_sign": "yes"}, "the wurtzite phase's thickness coupling kt², in %": {"r²SCAN+rVV10": 16.0, "r²SCAN": 15.0, "PBEsol": 18.5, "LDA": 19.7, "methods_agree_on_the_sign": "yes"}, "the wurtzite phase's C33, in GPa": {"r²SCAN+rVV10": -92, "r²SCAN": -88, "PBEsol": -92, "LDA": -99, "methods_agree_on_the_sign": "yes"}}, "r²SCAN+rVV10_structure_of_the_wurtzite_phase": {"cell_A": [[9.826, 0.0, 0.0], [0.0, 11.346, 0.0], [0.0, 0.0, 9.773]], "fractional_positions": {"Al": "0.9996 0.0014 0.9996; 0.1607 0.2504 0.0011; 0.9969 0.1644 0.2498; 0.1564 0.4118 0.2527; 0.9970 0.0013 0.5013; 0.1568 0.2531 0.4953; 0.9924 0.1674 0.7530; 0.1558 0.4177 0.7543; 0.9975 0.5003 0.0016; 0.0023 0.6617 0.2542; 0.1624 0.9247 0.2557; 0.9946 0.4955 0.5024; 0.1546 0.7559 0.4995; 0.9910 0.6615 0.7521; 0.1594 0.9239 0.7574; 0.3322 0.1706 0.2623; 0.5039 0.4074 0.2553; 0.5069 0.2488 0.4916; 0.3343 0.4910 0.9998; 0.5061 0.7539 0.9907; 0.5036 0.9305 0.2583; 0.5081 0.7558 0.5011; 0.5063 0.9199 0.7531; 0.8316 0.2463 0.0023; 0.6699 0.1626 0.2526; 0.6722 0.9990 0.5007; 0.8337 0.2502 0.4998; 0.6752 0.1643 0.7530; 0.8350 0.4153 0.7527; 0.6662 0.4977 0.9937; 0.8409 0.7522 0.9936; 0.8352 0.9249 0.2524; 0.6746 0.4922 0.5075; 0.8397 0.7549 0.5027; 0.6778 0.6652 0.7557; 0.8363 0.9179 0.7544", "Mg": "0.1535 0.7558 0.9927; 0.3322 0.0000 0.0008; 0.5054 0.2513 0.0006; 0.3316 0.9975 0.4840; 0.5067 0.4160 0.7497; 0.3307 0.4887 0.4925; 0.6706 0.9998 0.9962; 0.8390 0.4099 0.2459", "Ta": "0.3310 0.1664 0.7354; 0.3289 0.6682 0.2482; 0.3320 0.6665 0.7502; 0.6710 0.6682 0.2404", "N": "0.9999 0.0006 0.1968; 0.1655 0.2486 0.1968; 0.9979 0.1645 0.4456; 0.1491 0.4121 0.4430; 0.9977 0.0038 0.6952; 0.1555 0.2552 0.6933; 0.9993 0.1690 0.9462; 0.1646 0.4169 0.9486; 0.0118 0.5073 0.1929; 0.1642 0.7518 0.2082; 0.9976 0.6646 0.4491; 0.1486 0.9114 0.4469; 0.9985 0.4998 0.6982; 0.1603 0.7509 0.6993; 0.9870 0.6576 0.9417; 0.1551 0.9250 0.9438; 0.3327 0.0032 0.2219; 0.5000 0.2457 0.2155; 0.3288 0.1828 0.4589; 0.5164 0.4138 0.4488; 0.3332 0.9942 0.7032; 0.5066 0.2377 0.6906; 0.3204 0.1776 0.9299; 0.5002 0.4288 0.9588; 0.3307 0.4970 0.2054; 0.4978 0.7558 0.1935; 0.3341 0.6810 0.4464; 0.5163 0.9099 0.4486; 0.3167 0.5054 0.7044; 0.5081 0.7449 0.6951; 0.3417 0.6606 0.9498; 0.4998 0.9052 0.9396; 0.6686 0.9978 0.2090; 0.8335 0.2357 0.1951; 0.6714 0.1633 0.4497; 0.8337 0.4152 0.4561; 0.6714 0.9975 0.6971; 0.8350 0.2513 0.6949; 0.6783 0.1716 0.9392; 0.8335 0.4158 0.9516; 0.6571 0.5058 0.1945; 0.8423 0.7508 0.1964; 0.6698 0.6665 0.4405; 0.8360 0.9151 0.4471; 0.6819 0.5088 0.6992; 0.8337 0.7516 0.6953; 0.6707 0.6687 0.9555; 0.8473 0.9095 0.9449"}}, "run_times": ["one phase's search with PET-MAD, and its r²SCAN+rVV10 relaxations in our DFT code, 2 runs (96 atoms): 186 to 250 s each on 8 vCPUs (AMD EPYC).", "one phase's r²SCAN+rVV10 relaxations in our DFT code as a clamped film, with starts and steps from PET-MAD (96 atoms): 202 s on 8 vCPUs (Intel Xeon).", "r²SCAN+rVV10 relaxations and responses to fields and strains, for 1 phase, in our DFT code (96 atoms): 640 s on 16 vCPUs (AMD EPYC).", "the phases relaxed again in r²SCAN, in our DFT code, with steps from PET-MAD (96 atoms): 97 s on 8 vCPUs (Intel Xeon).", "r²SCAN relaxations and responses to fields and strains, for 1 phase, in our DFT code (96 atoms): 588 s on 16 vCPUs (Intel Xeon).", "the phases relaxed again in PBEsol, in our DFT code, with steps from PET-MAD (96 atoms): 89 s on 8 vCPUs (Intel Xeon).", "PBEsol relaxations and responses to fields and strains, for 1 phase, in our DFT code (96 atoms): 490 s on 16 vCPUs (Intel Xeon).", "the phases relaxed again in LDA, in our DFT code, with steps from PET-MAD (96 atoms): 68 s on 8 vCPUs (AMD EPYC).", "LDA relaxations and responses to fields and strains, for 1 phase, in our DFT code (96 atoms): 288 s on 16 vCPUs (AMD EPYC).", "HSE06 single points in our DFT code, with a search for lower electronic states (96 atoms): 229 s on 16 vCPUs (Intel Xeon)."]}